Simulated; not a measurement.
{"formula": "MnC4H4O4·4H2O", "space_group": "P-1", "property": "band gap and magnetic moments under pressure", "method": {"name": "r²SCAN+U+rVV10 (U = 1.7 eV on Mn), from cells of slightly less and more volume with the shape and atoms relaxed, at 0 K", "program": "dft", "known_error": "In our tests of r²SCAN on nine mostly stiff crystals without moments, the gap's dE/d ln V was on average 1.0 eV from the measured one and its dE/dP 7 meV per GPa, though a soft crystal's error per GPa can be many times that, and those tests say nothing of a magnet's slopes."}, "notes": ["Its molecules, chains or layers are only weakly bound to one another, so the modulus, and any slope per GPa, is rough.", "The remaining notes are on the crystal's structure and ground state.", "In our tests on oxides of divalent Mn or Ni, the gap in r²SCAN with a U was mostly too narrow, by up to 1.8 eV.", "r²SCAN+U+rVV10 can choose the wrong magnetic order, or give one to a crystal that really has none."], "caution": "The crystal's structure or ground state is in some doubt; see the notes after the results.", "values": {"gap_slope_with_pressure_meV_per_GPa": -179, "gap_slope_with_log_volume_eV": 4.74, "least_direct_gap_slope_with_log_volume_eV": 4.19, "log_moment_slope_with_log_volume": 0.0, "hydrostatic_bulk_modulus_GPa": 26.6}, "structure": {"cell": {"a": 5.212, "b": 5.298, "c": 7.781, "alpha": 84.19, "beta": 76.22, "gamma": 78.66}, "sites": [["Mn", "1a", 0, 0, 0], ["H", "2i", 0.1312, 0.3205, 0.3484], ["H", "2i", 0.1525, 0.4389, 0.6504], ["H", "2i", 0.2019, 0.4496, 0.058], ["H", "2i", 0.2725, 0.8396, 0.6414], ["H", "2i", 0.4299, 0.259, 0.9465], ["H", "2i", 0.442, 0.9974, 0.7102], ["C", "2i", 0.0309, 0.5083, 0.4002], ["C", "2i", 0.2109, 0.6978, 0.3154], ["O", "2i", 0.2351, 0.2872, -0.0006], ["O", "2i", 0.2515, 0.7276, 0.1452], ["O", "2i", 0.3006, 0.8919, 0.7518], ["O", "2i", 0.3162, 0.8138, 0.4039]], "relaxed_in": "r²SCAN+U+rVV10 (U = 1.7 eV on Mn)", "starting_structure": "a measured one from the Crystallography Open Database"}, "ground_state": {"method": "r²SCAN+U+rVV10", "program": "dft", "energy_above_hull_meV_per_atom": 51, "band_gap_eV": 4.18, "magnetic_order": "ferromagnetic", "kind_of_order_is_decided_in_this_method": false}, "notes_on_the_results": {"notes": ["With 2% less and more volume (steps of 0.02 in ln V), and the shape and atoms relaxed, in the same magnetic order, the pressure changes by +0.55 and −0.51 GPa, which is a bulk modulus of 26.6 GPa. Each 1% of volume changes a by 0.29%, b by 0.56% and c by −0.02%, and the angles too.", "The r²SCAN+U+rVV10 gap changes by −96 meV when squeezed and by +94 meV when stretched, so dE/d ln V is 4.74 eV and dE/dP is −178.6 meV per GPa.", "The least direct gap changes by −88 meV when squeezed and by +79 meV when stretched, so its dE/d ln V is 4.19 eV and its dE/dP is −157.6 meV per GPa.", "The integral of the spin density's size, which is 0.20 μB per atom, changes by 0.00% when squeezed and by 0.00% when stretched, so d ln m/d ln V is 0.00. The net moment doesn't change.", "The remaining notes are on the crystal's structure and ground state.", "Its volume ends 5% smaller than in the measured structure from which it began. The calculation leaves out thermal and zero-point expansion.", "The magnetic order is undecided, since the lowest states are too close to rank with confidence."]}, "run_times": {"this_property": ["r²SCAN+U+rVV10 relaxation in a fixed cell, 11 runs (25 atoms, 196 k-points, spin-polarised): from 20 s (1 step) to 63 s (8 steps) on 16 vCPUs (AMD EPYC), summing to 8.4 min.", "r²SCAN+U+rVV10 single point with band energies, 3 runs (25 atoms, 196 k-points, spin-polarised): from 18 s (bands at 90 k-points) to 22 s (bands at 74 k-points) on 16 vCPUs (AMD EPYC), summing to 60 s.", "Together these used 2.5 vCPU-hours."]}}